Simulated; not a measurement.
{"formula": "C8H24N4O20P4", "space_group": "P-1", "property": "spin–orbit splittings at the band edges", "method": {"name": "r²SCAN with spin–orbit coupling", "program": "dft", "known_error": "In our tests on 11 semiconductors with no atom heavier than tellurium, r²SCAN's split-off energies were typically 5% under the measured ones (in Carrier and Wei, arXiv:cond-mat/0403409), while its gaps are usually too narrow, and its spin splittings have had only one test against measurement (Sakano et al., arXiv:1205.3005)."}, "notes": ["The bands, and so the gap, were made self-consistent with spin–orbit coupling, with no atom moved.", "The crystal has an inversion, which with time reversal keeps every level twofold, so no band's spins are split.", "Coordinates of k are in the reciprocal axes of the conventional cell.", "The remaining notes are on the crystal's structure and ground state.", "In a crystal of molecules, the gap in r²SCAN+rVV10 was typically 35 to 45% narrower than by G₀W₀ in our tests."], "values": {"r²SCAN_gap_without_the_coupling_eV": 5.65, "r²SCAN_gap_with_the_coupling_eV": 5.65, "valence_top_at": "zone-boundary point k = (0, 0.5, −0.5)", "conduction_bottom_at": "Γ", "valence_spin_splitting_meV": 0, "valence_spin_splitting_coefficient_α_eV_Å": 0, "conduction_spin_splitting_meV": 0, "conduction_spin_splitting_coefficient_α_eV_Å": 0}, "structure": {"cell": {"a": 7.887, "b": 8.287, "c": 9.65, "alpha": 111.17, "beta": 106.23, "gamma": 98.68}, "sites": [["C", "2i", 0.1517, 0.3213, 0.0024], ["C", "2i", 0.2134, 0.2185, 0.8707], ["C", "2i", 0.305, 0.9974, 0.2304], ["C", "2i", 0.323, 0.1838, 0.3482], ["H", "2i", 0.0209, 0.3446, 0.9513], ["H", "2i", 0.1315, 0.0042, 0.6781], ["H", "2i", 0.1291, 0.2411, 0.0669], ["H", "2i", 0.1905, 0.213, 0.3192], ["H", "2i", 0.24, 0.8545, 0.0073], ["H", "2i", 0.2609, 0.554, 0.213], ["H", "2i", 0.2999, 0.0878, 0.5178], ["H", "2i", 0.2972, 0.5787, 0.0557], ["H", "2i", 0.3743, 0.3169, 0.5894], ["H", "2i", 0.4195, 0.4744, 0.1495], ["H", "2i", 0.4242, 0.2849, 0.3429], ["H", "2i", 0.5137, 0.1912, 0.5501], ["P", "2i", 0.1378, 0.7065, 0.4818], ["P", "2i", 0.213, 0.565, 0.7296], ["O", "2i", 0.0763, 0.3625, 0.6294], ["O", "2i", 0.0879, 0.0663, 0.7683], ["O", "2i", 0.1227, 0.6707, 0.6323], ["O", "2i", 0.1916, 0.9067, 0.5411], ["O", "2i", 0.1962, 0.6451, 0.8888], ["O", "2i", 0.2455, 0.5988, 0.4031], ["O", "2i", 0.2543, 0.9817, 0.0829], ["O", "2i", 0.3333, 0.8769, 0.2694], ["O", "2i", 0.3602, 0.2741, 0.8624], ["O", "2i", 0.3941, 0.5501, 0.7166], ["N", "2i", 0.2908, 0.4942, 0.1115], ["N", "2i", 0.3799, 0.1947, 0.5113]], "relaxed_in": "r²SCAN+rVV10", "starting_structure": "a measured one from the Crystallography Open Database"}, "ground_state": {"method": "r²SCAN+rVV10", "program": "dft", "energy_above_hull_meV_per_atom": 91, "magnetic_order": "none"}, "notes_on_the_results": {"notes": ["Without the coupling, neither edge is a threefold level that lies clear of the other bands, so no split-off energy is given."]}, "run_times": {"this_property": ["r²SCAN single point, 2 runs (60 atoms): 10 s (3×3×3 k-mesh) and 24 s (80 k-points) on 16 vCPUs.", "r²SCAN single point with band energies, 2 runs (60 atoms, 3×3×3 k-mesh): 16 s (bands at 29 k-points) and 34 s (bands at 92 k-points) on 16 vCPUs.", "r²SCAN+SOC single point with band energies (60 atoms, 3×3×3 k-mesh, with a search for the band edges over many further k-points): 36 s on 16 vCPUs (AMD EPYC).", "Together these used 32 vCPU-minutes."]}}